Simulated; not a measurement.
{"formula": "In2BiSe", "space_group": "I4_1/amd", "property": "Bader charges", "method": {"name": "r²SCAN+rVV10, with Bader's analysis of the density", "program": "our DFT code", "known_error": "In our tests on over 100 crystals, our DFT code's and VASP's mean charges of an element differed by 0.01 e in the median, and by about 0.3 e at most, in perchlorates, where our DFT code's match a calculation with all the electrons."}, "notes": ["A Bader charge is not an oxidation state: in a salt it's usually smaller, and in an alloy it also counts how the atoms share the space.", "Our own script averages the atoms' charges, and gives any maximum of the density on a bond between two like atoms of a non-metal or metalloid to those atoms.", "Electrons between the atoms, as in an electride, count as an atom's unless the density has a maximum there.", "The values leave out spin–orbit coupling."], "structure": {"origin_choice": 2, "cell": {"a": 6.048, "c": 11.969}, "sites": [["In", "8e", 0, 0.25, 0.1369], ["Bi", "4a", 0, 0.75, 0.125], ["Se", "4b", 0, 0.25, 0.375]], "relaxed_in": "r²SCAN+rVV10", "starting_structure": "a calculated one from the Alexandria database"}, "values": {"mean_charges_e": {"In": 0.65, "Bi": -0.36, "Se": -0.94}, "mean_basin_volumes_Å3": {"In": 22.7, "Bi": 34.1, "Se": 30.0}}, "ground_state": {"method": "r²SCAN+rVV10", "program": "our DFT code", "energy_above_hull_meV_per_atom": 44, "magnetic_order": "none"}, "run_times": {"this_property": ["Our DFT code, r²SCAN+rVV10 single point with Bader charges (8 atoms, 432 k-points): 27 s on 4 vCPUs (AMD EPYC)."]}}